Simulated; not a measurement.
{"formula": "Y8NiSn2", "space_group": "C2/m", "property": "Bader charges", "method": {"name": "r²SCAN, with Bader's analysis of the density", "program": "our DFT code", "known_error": "In our tests on over 100 crystals, our DFT code's and VASP's mean charges of an element differed by 0.01 e in the median, and by about 0.3 e at most, in perchlorates, where our DFT code's match a calculation with all the electrons."}, "notes": ["Sites are numbered by element in the order of the structure's list, and are given only where an element's atoms differ by 0.05 e or more.", "A Bader charge is not an oxidation state: in a salt it's usually smaller, and in an alloy it also counts how the atoms share the space.", "Our own script averages the atoms' charges, and gives any maximum of the density on a bond between two like atoms of a non-metal or metalloid to those atoms.", "Electrons between the atoms, as in an electride, count as an atom's unless the density has a maximum there.", "The values leave out spin–orbit coupling."], "values": {"mean_charges_e": {"Y": 0.94, "Ni": -2.78, "Sn": -2.38}, "charges_of_unlike_sites_e": {"Y1": 0.75, "Y2": 1.11, "Y3": 1.03, "Y4": 0.88}, "mean_basin_volumes_Å3": {"Y": 23.4, "Ni": 36.1, "Sn": 43.2}}, "structure": {"cell": {"a": 19.062, "b": 4.847, "c": 6.846, "beta": 101.66}, "sites": [["Y", "4i", 0.0923, 0, 0.4832], ["Y", "4i", 0.1421, 0, 0.0129], ["Y", "4i", 0.2811, 0, 0.6749], ["Y", "4i", 0.4872, 0, 0.2156], ["Ni", "2a", 0, 0, 0], ["Sn", "4i", 0.3194, 0, 0.2378]], "relaxed_in": "r²SCAN", "starting_structure": "a calculated one from the Alexandria database"}, "ground_state": {"method": "r²SCAN", "program": "our DFT code", "energy_above_hull_meV_per_atom": 113, "magnetic_order": "none"}, "run_times": {"this_property": ["Our DFT code, r²SCAN single point with Bader charges (11 atoms, 280 k-points): 14 s on 16 vCPUs (AMD EPYC)."]}}